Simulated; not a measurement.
{"series": "A radical breaks one of a surface atom's bonds (the etchant: H; the surface: Si(110), with one H on each top Si atom; the site: 1; the atom's end groups: H; the atom's bonds to the solid: 3; the atom that the radical attacks: the reacting one; the kind of bond: one to the solid)", "what_changes": "the bond", "about": "These values are gathered from the members' own records, and the series may have further members that aren't given here. A pair of members is compared in the methods that have both. The methods disagree on it if two put it in opposite orders, each by more than any stated margin, and it's otherwise too close to tell if one is within that margin. Signs are counted likewise. A percentage is null where the mean size is within the margin. Agreement between methods doesn't show that they're right.", "quantities": [{"quantity": "the reaction energy, in eV", "methods_and_checks": [{"for": ["to *Si (a back bond)"], "about": "Plane-wave PAW DFT on slabs in VASP 6.6.1, with no zero-point terms. A learned potential proposed the structures, r²SCAN+rVV10 converged them, and any other method is a single point on those. For five abstractions of H from silanes and germane by H or Br atoms in the gas, whose measured activation energies are 0.03 to 0.22 eV, r²SCAN+rVV10 and HSE06-D3(BJ) gave no barrier, and CCSD(T) on r²SCAN+rVV10's paths was 67% too low, so all missed our mark. The highest step of one atom's removal didn't predict the measured activation energies of eight whole etches of Si and SiO₂, and missed our mark. Three of those, all by halogens or their atoms, had a stage for which no path to a stable product was found, and the other five were off by 0.8 eV on average (about 80%). These checks, and any counts of repeated searches, are from calculations in our DFT code, another code. The quickest 26 of 28 steps that were searched afresh in both codes had the same sort of outcome, though in one a search found only a part of the path. Their r²SCAN+rVV10 barriers and other energies differed by a mean 0.018 eV (under 2%), and by at most 0.05 eV but for two reaction energies (0.13 and 0.28 eV), whose searches probably found different products. The other 2 weren't compared. RPBE has no dispersion term, so can put a state that dispersion binds, as it does a large adsorbed molecule, far too high. The methods' agreement is therefore also counted without it. A value “on a cluster” is a hybrid's on the slab, corrected to the named method on a cluster that is cut from it, and so isn't independent of that hybrid's."}, {"for": ["to *SiH (a chain bond)"], "about": "Plane-wave PAW DFT on slabs in VASP 6.6.1, with no zero-point terms. A learned potential proposed the structures, r²SCAN+rVV10 converged them, and any other method is a single point on those. For five abstractions of H from silanes and germane by H or Br atoms in the gas, whose measured activation energies are 0.03 to 0.22 eV, r²SCAN+rVV10 and HSE06-D3(BJ) gave no barrier, and CCSD(T) on r²SCAN+rVV10's paths was 67% too low, so all missed our mark. The highest step of one atom's removal didn't predict the measured activation energies of eight whole etches of Si and SiO₂, and missed our mark. Three of those, all by halogens or their atoms, had a stage for which no path to a stable product was found, and the other five were off by 0.8 eV on average (about 80%). These checks, and any counts of repeated searches, are from calculations in our DFT code, another code. The quickest 26 of 28 steps that were searched afresh in both codes had the same sort of outcome, though in one a search found only a part of the path. Their r²SCAN+rVV10 barriers and other energies differed by a mean 0.018 eV (under 2%), and by at most 0.05 eV but for two reaction energies (0.13 and 0.28 eV), whose searches probably found different products. The other 2 weren't compared. RPBE has no dispersion term, so can put a state that dispersion binds, as it does a large adsorbed molecule, far too high. The methods' agreement is therefore also counted without it."}], "members": [{"member": "to *Si (a back bond)", "note": "Its own record lists a doubt.", "r²SCAN+rVV10": -0.94, "CCSD(T) on a cluster": -0.9, "HSE06-D3(BJ)": -0.87, "rev-vdW-DF2": -1.03, "RPBE": -0.88, "ωB97M-V on a cluster": -0.93}, {"member": "to *SiH (a chain bond)", "note": "Its own record lists a doubt. A search for the etchant's first reaction there has a record of its own. It ends as Si49–H85–Si58, with the radical bridging the two atoms whose bond has parted.", "r²SCAN+rVV10": -0.48, "HSE06-D3(BJ)": -0.35, "rev-vdW-DF2": -0.58, "RPBE": -0.3}], "agreement": {"margin": 0.03, "all methods but CCSD(T) on a cluster and RPBE and ωB97M-V on a cluster": {"on_each_member's_sign": {"agree": 2, "disagree": 0}, "on_each_pair's_order": {"agree": 1, "disagree": 0}}, "all methods": {"on_each_member's_sign": {"agree": 2, "disagree": 0}, "on_each_pair's_order": {"agree": 1, "disagree": 0}}, "HSE06-D3(BJ) against r²SCAN+rVV10": {"on_each_member's_sign": {"agree": 2, "disagree": 0}, "on_each_pair's_order": {"agree": 1, "disagree": 0}, "mean_difference": 0.1, "mean_absolute_difference_as_percent_of_the_mean_size": 14.1, "mean_absolute_difference_in_changes_between_members_as_percent_of_their_mean_size": 13.0}, "rev-vdW-DF2 against r²SCAN+rVV10": {"on_each_member's_sign": {"agree": 2, "disagree": 0}, "on_each_pair's_order": {"agree": 1, "disagree": 0}, "mean_difference": -0.095, "mean_absolute_difference_as_percent_of_the_mean_size": 13.4, "mean_absolute_difference_in_changes_between_members_as_percent_of_their_mean_size": 2.2}, "RPBE against r²SCAN+rVV10": {"on_each_member's_sign": {"agree": 2, "disagree": 0}, "on_each_pair's_order": {"agree": 1, "disagree": 0}, "mean_difference": 0.12, "mean_absolute_difference_as_percent_of_the_mean_size": 16.9, "mean_absolute_difference_in_changes_between_members_as_percent_of_their_mean_size": 26.1}}}]}